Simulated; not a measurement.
{"formula": "C10H18OS4", "space_group": "P2_1", "property": "spin–orbit splittings at the band edges", "method": {"name": "r²SCAN with spin–orbit coupling", "program": "dft", "known_error": "In our tests on 11 semiconductors with no atom heavier than tellurium, r²SCAN's split-off energies were typically 5% under the measured ones (in Carrier and Wei, arXiv:cond-mat/0403409), while its gaps are usually too narrow, and its spin splittings have had only one test against measurement (Sakano et al., arXiv:1205.3005)."}, "notes": ["The bands, and so the gap, were made self-consistent with spin–orbit coupling, with no atom moved.", "Coordinates of k are in the reciprocal axes of the conventional cell.", "The remaining notes are on the crystal's structure and ground state.", "In a crystal of molecules, the gap in r²SCAN+rVV10 was typically 35 to 45% narrower than by G₀W₀ in our tests."], "values": {"r²SCAN_gap_without_the_coupling_eV": 3.2, "r²SCAN_gap_with_the_coupling_eV": 3.2, "valence_top_at": "Γ", "conduction_bottom_at": "near k = (0.46, 0, −0.17)", "valence_spin_splitting_meV": 0, "valence_spin_splitting_coefficient_α_eV_Å": "under 0.05", "conduction_spin_splitting_meV": 0}, "structure": {"cell": {"a": 4.779, "b": 14.931, "c": 9.213, "beta": 99.87}, "sites": [["C", "2a", 0.0094, 0, 0.0288], ["C", "2a", 0.0563, 0.6675, 0.2101], ["C", "2a", 0.1363, 0.6779, 0.058], ["C", "2a", 0.2118, 0.6113, 0.5498], ["C", "2a", 0.2194, 0.7342, 0.3175], ["C", "2a", 0.2964, 0.4754, 0.967], ["C", "2a", 0.3041, 0.3471, 0.1894], ["C", "2a", 0.3653, 0.4088, 0.4485], ["C", "2a", 0.477, 0.4069, 0.3044], ["C", "2a", 0.4887, 0.083, 0.4619], ["H", "2a", 0.0678, 0.9886, 0.9208], ["H", "2a", 0.0536, 0.5692, 0.4823], ["H", "2a", 0.0983, 0.5989, 0.2498], ["H", "2a", 0.0775, 0.3553, 0.1931], ["H", "2a", 0.1528, 0.9598, 0.1078], ["H", "2a", 0.1087, 0.7475, 0.0221], ["H", "2a", 0.1718, 0.179, 0.7972], ["H", "2a", 0.1766, 0.6058, 0.6637], ["H", "2a", 0.1476, 0.4349, 0.4289], ["H", "2a", 0.1611, 0.8026, 0.2815], ["H", "2a", 0.3585, 0.6605, 0.0577], ["H", "2a", 0.3577, 0.2778, 0.2231], ["H", "2a", 0.344, 0.4855, 0.8562], ["H", "2a", 0.3449, 0.3396, 0.4848], ["H", "2a", 0.3343, 0.1232, 0.3886], ["H", "2a", 0.449, 0.7277, 0.3223], ["H", "2a", 0.4449, 0.5158, 0.0431], ["H", "2a", 0.4429, 0.0903, 0.5734], ["O", "2a", 0.3176, 0.9492, 0.7172], ["S", "2a", 0.0895, 0.1153, 0.0847], ["S", "2a", 0.139, 0.7281, 0.5032], ["S", "2a", 0.3774, 0.358, 0.0047], ["S", "2a", 0.415, 0.9677, 0.4042]], "relaxed_in": "r²SCAN+rVV10", "starting_structure": "a measured one from the Crystallography Open Database"}, "ground_state": {"method": "r²SCAN+rVV10", "program": "dft", "energy_above_hull_meV_per_atom": 105, "magnetic_order": "none"}, "notes_on_the_results": {"notes": ["Without the coupling, neither edge is a threefold level that lies clear of the other bands, so no split-off energy is given.", "Spins at the valence edge: the band's two branches lie within 1 meV of each other. Near Γ they have no splitting that is linear in k, or one with a coefficient under 0.05 eV Å.", "Spins at the conduction edge: the band's two branches lie within 1 meV of each other. The edge lies 0.136 Å⁻¹ from the zone-boundary point k = (0.5, 0, 0), where time reversal makes them meet, and 7.7 meV lower than the band there. That is more than the splitting, so the edge has been moved by something else, and no linear coefficient describes it."]}, "run_times": {"this_property": ["r²SCAN single point, 2 runs (66 atoms): 17 s (16 k-points) and 27 s (64 k-points) on 16 vCPUs (AMD EPYC).", "r²SCAN single point with band energies, 2 runs (66 atoms, 16 k-points): 34 s (bands at 35 k-points) and 36 s (bands at 80 k-points) on 16 vCPUs (AMD EPYC).", "r²SCAN+SOC single point with band energies (66 atoms, 16 k-points, with a search for the band edges over many further k-points): 2.5 min on 16 vCPUs (AMD EPYC).", "Together these used 70 vCPU-minutes."]}}